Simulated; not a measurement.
{"formula": "TaMnFe4", "space_group": "F-43m", "property": "magnetocrystalline anisotropy and orbital moments", "method": {"name": "r²SCAN with spin–orbit coupling, by second variation with a local stand-in for r²SCAN's exchange–correlation kernel in the spins' response", "program": "dft", "known_error": "We haven't tested its orbital moments against measurements."}, "notes": ["Orbital moments are means over a site's atoms, within atomic spheres, in second variation, and positive where parallel to the atom's spin.", "The finest k-mesh has 512 points, with 55 empty bands and a smearing of 0.1 eV.", "The remaining notes are on the crystal's structure and ground state.", "The magnetic orders were compared without spin–orbit coupling, which is strong on Ta, and can change which is lowest.", "r²SCAN can give a metal moments that are too large, or that the real one lacks, and can choose the wrong order."], "structure": {"cell": {"a": 6.78}, "sites": [["Ta", "4a", 0, 0, 0], ["Mn", "4c", 0.25, 0.25, 0.25], ["Fe", "16e", 0.6244, 0.6244, 0.6244]], "relaxed_in": "r²SCAN", "starting_structure": "a calculated one from the Alexandria database"}, "values": {"anisotropy_constant_MJ_per_m3": null, "spin_magnetisation_T": 1.79, "orbital_moments_μB": {"spins along a": {"Ta": -0.04, "Mn": -0.004, "Fe": 0.041}}}, "ground_state": {"method": "r²SCAN", "program": "dft", "energy_above_hull_meV_per_atom": 0, "magnetic_order": "ferrimagnetic"}, "notes_on_the_results": {"notes": ["Spin–orbit coupling is added to the collinear state by second variation. In r²SCAN the spin moments within atomic spheres are Ta −0.78, Mn 3.61, Fe 2.50 μB.", "The crystal and its order are cubic, so to second order in the coupling no direction is favoured. The fourth-order constant that is left isn't calculated. In a metal it is usually some hundredths of a MJ/m³, but can be much more where an atom has a large orbital moment."]}, "run_times": {"this_property": ["r²SCAN single point with force-theorem magnetic anisotropy (6 atoms, 8×8×8 k-mesh, spin-polarised): 38 s on 4 vCPUs (AMD EPYC)."]}}